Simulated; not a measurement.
{"series": "A free film of tetragonal (P4₂/nmc) ZrO2 with (110) faces, 6 layers of cations thick, at its crystal's own lattice, with n × (O added as a peroxide) on each face of the cell", "what_changes": "the number n", "about": "These values are gathered from the members' own records, and the series may have further members that aren't given here. A pair of members is compared in the methods that have both. The methods disagree on it if two put it in opposite orders, each by more than any stated margin, and it's otherwise too close to tell if one is within that margin. Signs are counted likewise. A percentage is null where the mean size is within the margin. Agreement between methods doesn't show that they're right.", "quantities": [{"quantity": "the mean surface energy of its two faces, against free O2 at 0 K, in J/m²", "methods_and_checks": ["Single points, in VASP unless another code is named, on r²SCAN+rVV10 structures that the learned potential PET-MAD searched, at 0 K with static nuclei. One-shot HSE06 is HSE06's energy and levels on r²SCAN+rVV10's orbitals, without self-consistency. It hasn't been checked against measurements. A search with twice the effort, from another seed, found a lower form, by over 0.02 J/m², in 3 of 34 films with an ending or moved ions that keep their phase. The largest gain was 0.09 J/m², or 8% of their mean surface energy. The records give the forms so found, but a film with no such start may have missed as much."], "members": [{"member": "n = 1", "note": "A film that we count as having left this phase is 0.42 J/m² lower in r²SCAN+rVV10. Any faces with which it leaves its phase are passed over, so its faces needn't be those that it has at other thicknesses. The bare film that its change counts from is only metastable, 0.54 J/m² over one that has left the phase, in r²SCAN+rVV10.", "r²SCAN+rVV10": 1.99, "r²SCAN": 1.803, "PBEsol": 1.66, "LDA": 1.791, "one-shot HSE06": 1.809, "HSE06": 1.801}, {"member": "n = 2", "note": "A film that we count as having left this phase is 0.06 J/m² lower in r²SCAN+rVV10. The bare film that its change counts from is only metastable, 0.54 J/m² over one that has left the phase, in r²SCAN+rVV10.", "r²SCAN+rVV10": 1.946, "r²SCAN": 1.858, "PBEsol": 1.652, "LDA": 1.52, "one-shot HSE06": 2.001, "HSE06": 1.983}], "agreement": {"margin": 0.02, "all methods": {"on_each_member's_sign": {"agree": 2, "disagree": 0}, "on_each_pair's_order": {"agree": 0, "disagree": 1}}, "r²SCAN against r²SCAN+rVV10": {"on_each_member's_sign": {"agree": 2, "disagree": 0}, "on_each_pair's_order": {"agree": 0, "disagree": 1}, "mean_difference": -0.137, "mean_absolute_difference_as_percent_of_the_mean_size": 7.0, "mean_absolute_difference_in_changes_between_members_as_percent_of_their_mean_size": 225.0}, "PBEsol against r²SCAN+rVV10": {"on_each_member's_sign": {"agree": 2, "disagree": 0}, "on_each_pair's_order": {"agree": 0, "disagree": 0, "too_close_to_tell": 1}, "mean_difference": -0.312, "mean_absolute_difference_as_percent_of_the_mean_size": 15.9, "mean_absolute_difference_in_changes_between_members_as_percent_of_their_mean_size": 81.8}, "LDA against r²SCAN+rVV10": {"on_each_member's_sign": {"agree": 2, "disagree": 0}, "on_each_pair's_order": {"agree": 1, "disagree": 0}, "mean_difference": -0.312, "mean_absolute_difference_as_percent_of_the_mean_size": 15.9, "mean_absolute_difference_in_changes_between_members_as_percent_of_their_mean_size": 515.9}, "one-shot HSE06 against r²SCAN+rVV10": {"on_each_member's_sign": {"agree": 2, "disagree": 0}, "on_each_pair's_order": {"agree": 0, "disagree": 1}, "mean_difference": -0.063, "mean_absolute_difference_as_percent_of_the_mean_size": 6.0, "mean_absolute_difference_in_changes_between_members_as_percent_of_their_mean_size": 536.4}, "HSE06 against r²SCAN+rVV10": {"on_each_member's_sign": {"agree": 2, "disagree": 0}, "on_each_pair's_order": {"agree": 0, "disagree": 1}, "mean_difference": -0.076, "mean_absolute_difference_as_percent_of_the_mean_size": 5.7, "mean_absolute_difference_in_changes_between_members_as_percent_of_their_mean_size": 513.6}}}, {"quantity": "the film's energy over the compound's usual crystal, against free O2 at 0 K, in meV per cation", "methods_and_checks": ["Single points, in VASP unless another code is named, on r²SCAN+rVV10 structures that the learned potential PET-MAD searched, at 0 K with static nuclei. One-shot HSE06 is HSE06's energy and levels on r²SCAN+rVV10's orbitals, without self-consistency. It hasn't been checked against measurements. A search with twice the effort, from another seed, found a lower form, by over 0.02 J/m², in 3 of 34 films with an ending or moved ions that keep their phase. The largest gain was 0.09 J/m², or 8% of their mean surface energy. The records give the forms so found, but a film with no such start may have missed as much."], "members": [{"member": "n = 1", "note": "A film that we count as having left this phase is 0.42 J/m² lower in r²SCAN+rVV10. Any faces with which it leaves its phase are passed over, so its faces needn't be those that it has at other thicknesses. The bare film that its change counts from is only metastable, 0.54 J/m² over one that has left the phase, in r²SCAN+rVV10.", "r²SCAN+rVV10": 608.5, "r²SCAN": 575.9, "PBEsol": 535.4, "LDA": 547.6, "one-shot HSE06": 594.6, "HSE06": 591.0}, {"member": "n = 2", "note": "A film that we count as having left this phase is 0.06 J/m² lower in r²SCAN+rVV10. The bare film that its change counts from is only metastable, 0.54 J/m² over one that has left the phase, in r²SCAN+rVV10.", "r²SCAN+rVV10": 596.4, "r²SCAN": 591.0, "PBEsol": 533.2, "LDA": 473.0, "one-shot HSE06": 647.3, "HSE06": 641.1}], "agreement": {"margin": 3.0, "all methods": {"on_each_member's_sign": {"agree": 2, "disagree": 0}, "on_each_pair's_order": {"agree": 0, "disagree": 1}}, "r²SCAN against r²SCAN+rVV10": {"on_each_member's_sign": {"agree": 2, "disagree": 0}, "on_each_pair's_order": {"agree": 0, "disagree": 1}, "mean_difference": -19.0, "mean_absolute_difference_as_percent_of_the_mean_size": 3.2, "mean_absolute_difference_in_changes_between_members_as_percent_of_their_mean_size": 224.8}, "PBEsol against r²SCAN+rVV10": {"on_each_member's_sign": {"agree": 2, "disagree": 0}, "on_each_pair's_order": {"agree": 0, "disagree": 0, "too_close_to_tell": 1}, "mean_difference": -68.1, "mean_absolute_difference_as_percent_of_the_mean_size": 11.3, "mean_absolute_difference_in_changes_between_members_as_percent_of_their_mean_size": 81.8}, "LDA against r²SCAN+rVV10": {"on_each_member's_sign": {"agree": 2, "disagree": 0}, "on_each_pair's_order": {"agree": 1, "disagree": 0}, "mean_difference": -92.1, "mean_absolute_difference_as_percent_of_the_mean_size": 15.3, "mean_absolute_difference_in_changes_between_members_as_percent_of_their_mean_size": 516.5}, "one-shot HSE06 against r²SCAN+rVV10": {"on_each_member's_sign": {"agree": 2, "disagree": 0}, "on_each_pair's_order": {"agree": 0, "disagree": 1}, "mean_difference": 18.5, "mean_absolute_difference_as_percent_of_the_mean_size": 5.4, "mean_absolute_difference_in_changes_between_members_as_percent_of_their_mean_size": 535.5}, "HSE06 against r²SCAN+rVV10": {"on_each_member's_sign": {"agree": 2, "disagree": 0}, "on_each_pair's_order": {"agree": 0, "disagree": 1}, "mean_difference": 13.6, "mean_absolute_difference_as_percent_of_the_mean_size": 5.2, "mean_absolute_difference_in_changes_between_members_as_percent_of_their_mean_size": 514.0}}}, {"quantity": "the film's gap, in eV", "methods_and_checks": ["Single points, in VASP unless another code is named, on r²SCAN+rVV10 structures that the learned potential PET-MAD searched, at 0 K with static nuclei. One-shot HSE06 is HSE06's energy and levels on r²SCAN+rVV10's orbitals, without self-consistency. The crystals' ionisation energies in HSE06, one-shot or self-consistent, against 9 from photoemission on oxides and GaN: 7% off on average (our mark is 10%), and 3 are too large in size; the changes between them are 71% off (mark 50%), and 24 of 27 go the right way. This missed our marks. A search with twice the effort, from another seed, found a lower form, by over 0.02 J/m², in 3 of 34 films with an ending or moved ions that keep their phase. The largest gain was 0.09 J/m², or 8% of their mean surface energy. The records give the forms so found, but a film with no such start may have missed as much. One-shot gaps are wider than self-consistent ones by 10% in TiO2, 32% in CeO2, and within 5% of them in our other compounds that had both."], "members": [{"member": "n = 1", "note": "A film that we count as having left this phase is 0.42 J/m² lower in r²SCAN+rVV10. Any faces with which it leaves its phase are passed over, so its faces needn't be those that it has at other thicknesses. The bare film that its change counts from is only metastable, 0.54 J/m² over one that has left the phase, in r²SCAN+rVV10.", "r²SCAN+rVV10": 3.75, "one-shot HSE06": 5.13, "HSE06": 5.0}, {"member": "n = 2", "note": "A film that we count as having left this phase is 0.06 J/m² lower in r²SCAN+rVV10. The bare film that its change counts from is only metastable, 0.54 J/m² over one that has left the phase, in r²SCAN+rVV10.", "r²SCAN+rVV10": 3.21, "one-shot HSE06": 4.68, "HSE06": 4.53}], "agreement": {"margin": 0.05, "all methods": {"on_each_member's_sign": {"agree": 2, "disagree": 0}, "on_each_pair's_order": {"agree": 1, "disagree": 0}}, "one-shot HSE06 against r²SCAN+rVV10": {"on_each_member's_sign": {"agree": 2, "disagree": 0}, "on_each_pair's_order": {"agree": 1, "disagree": 0}, "mean_difference": 1.42, "mean_absolute_difference_as_percent_of_the_mean_size": 40.9, "mean_absolute_difference_in_changes_between_members_as_percent_of_their_mean_size": 16.7}, "HSE06 against r²SCAN+rVV10": {"on_each_member's_sign": {"agree": 2, "disagree": 0}, "on_each_pair's_order": {"agree": 1, "disagree": 0}, "mean_difference": 1.29, "mean_absolute_difference_as_percent_of_the_mean_size": 36.9, "mean_absolute_difference_in_changes_between_members_as_percent_of_their_mean_size": 13.0}}}, {"quantity": "the crystal's ionisation energy through the film's faces, as their mean, in eV", "methods_and_checks": ["Single points, in VASP unless another code is named, on r²SCAN+rVV10 structures that the learned potential PET-MAD searched, at 0 K with static nuclei. One-shot HSE06 is HSE06's energy and levels on r²SCAN+rVV10's orbitals, without self-consistency. The crystals' ionisation energies in HSE06, one-shot or self-consistent, against 9 from photoemission on oxides and GaN: 7% off on average (our mark is 10%), and 3 are too large in size; the changes between them are 71% off (mark 50%), and 24 of 27 go the right way. This missed our marks. A search with twice the effort, from another seed, found a lower form, by over 0.02 J/m², in 3 of 34 films with an ending or moved ions that keep their phase. The largest gain was 0.09 J/m², or 8% of their mean surface energy. The records give the forms so found, but a film with no such start may have missed as much. One-shot gaps are wider than self-consistent ones by 10% in TiO2, 32% in CeO2, and within 5% of them in our other compounds that had both."], "members": [{"member": "n = 1", "note": "A film that we count as having left this phase is 0.42 J/m² lower in r²SCAN+rVV10. Any faces with which it leaves its phase are passed over, so its faces needn't be those that it has at other thicknesses. The bare film that its change counts from is only metastable, 0.54 J/m² over one that has left the phase, in r²SCAN+rVV10.", "r²SCAN+rVV10": 8.09, "one-shot HSE06": 8.81, "HSE06": 8.85}, {"member": "n = 2", "note": "A film that we count as having left this phase is 0.06 J/m² lower in r²SCAN+rVV10. The bare film that its change counts from is only metastable, 0.54 J/m² over one that has left the phase, in r²SCAN+rVV10.", "r²SCAN+rVV10": 8.43, "one-shot HSE06": 9.16, "HSE06": 9.19}], "agreement": {"margin": 0.05, "all methods": {"on_each_member's_sign": {"agree": 2, "disagree": 0}, "on_each_pair's_order": {"agree": 1, "disagree": 0}}, "one-shot HSE06 against r²SCAN+rVV10": {"on_each_member's_sign": {"agree": 2, "disagree": 0}, "on_each_pair's_order": {"agree": 1, "disagree": 0}, "mean_difference": 0.725, "mean_absolute_difference_as_percent_of_the_mean_size": 8.8, "mean_absolute_difference_in_changes_between_members_as_percent_of_their_mean_size": 2.9}, "HSE06 against r²SCAN+rVV10": {"on_each_member's_sign": {"agree": 2, "disagree": 0}, "on_each_pair's_order": {"agree": 1, "disagree": 0}, "mean_difference": 0.76, "mean_absolute_difference_as_percent_of_the_mean_size": 9.2, "mean_absolute_difference_in_changes_between_members_as_percent_of_their_mean_size": 0.0}}}, {"quantity": "the energy of the change from the bare film, against free O2 at 0 K, in eV for each (O added as a peroxide)", "methods_and_checks": ["Single points, in VASP unless another code is named, on r²SCAN+rVV10 structures that the learned potential PET-MAD searched, at 0 K with static nuclei. One-shot HSE06 is HSE06's energy and levels on r²SCAN+rVV10's orbitals, without self-consistency. It hasn't been checked against measurements. A search with twice the effort, from another seed, found a lower form, by over 0.02 J/m², in 3 of 34 films with an ending or moved ions that keep their phase. The largest gain was 0.09 J/m², or 8% of their mean surface energy. The records give the forms so found, but a film with no such start may have missed as much."], "members": [{"member": "n = 1", "note": "A film that we count as having left this phase is 0.42 J/m² lower in r²SCAN+rVV10. Any faces with which it leaves its phase are passed over, so its faces needn't be those that it has at other thicknesses. The bare film that its change counts from is only metastable, 0.54 J/m² over one that has left the phase, in r²SCAN+rVV10.", "r²SCAN+rVV10": -0.243, "r²SCAN": -0.118, "PBEsol": -0.272, "LDA": -0.596, "one-shot HSE06": 0.041, "HSE06": 0.028}, {"member": "n = 2", "note": "A film that we count as having left this phase is 0.06 J/m² lower in r²SCAN+rVV10. The bare film that its change counts from is only metastable, 0.54 J/m² over one that has left the phase, in r²SCAN+rVV10.", "r²SCAN+rVV10": -0.158, "r²SCAN": -0.014, "PBEsol": -0.143, "LDA": -0.522, "one-shot HSE06": 0.178, "HSE06": 0.164}], "agreement": {"margin": 0.03, "all methods": {"on_each_member's_sign": {"agree": 0, "disagree": 2}, "on_each_pair's_order": {"agree": 1, "disagree": 0}}, "r²SCAN against r²SCAN+rVV10": {"on_each_member's_sign": {"agree": 1, "disagree": 0, "too_close_to_tell": 1}, "on_each_pair's_order": {"agree": 1, "disagree": 0}, "mean_difference": 0.135, "mean_absolute_difference_as_percent_of_the_mean_size": 67.1, "mean_absolute_difference_in_changes_between_members_as_percent_of_their_mean_size": 22.4}, "PBEsol against r²SCAN+rVV10": {"on_each_member's_sign": {"agree": 2, "disagree": 0}, "on_each_pair's_order": {"agree": 1, "disagree": 0}, "mean_difference": -0.007, "mean_absolute_difference_as_percent_of_the_mean_size": 11.0, "mean_absolute_difference_in_changes_between_members_as_percent_of_their_mean_size": 51.8}, "LDA against r²SCAN+rVV10": {"on_each_member's_sign": {"agree": 2, "disagree": 0}, "on_each_pair's_order": {"agree": 1, "disagree": 0}, "mean_difference": -0.358, "mean_absolute_difference_as_percent_of_the_mean_size": 178.8, "mean_absolute_difference_in_changes_between_members_as_percent_of_their_mean_size": 12.9}, "one-shot HSE06 against r²SCAN+rVV10": {"on_each_member's_sign": {"agree": 0, "disagree": 2}, "on_each_pair's_order": {"agree": 1, "disagree": 0}, "mean_difference": 0.31, "mean_absolute_difference_as_percent_of_the_mean_size": 154.6, "mean_absolute_difference_in_changes_between_members_as_percent_of_their_mean_size": 61.2}, "HSE06 against r²SCAN+rVV10": {"on_each_member's_sign": {"agree": 0, "disagree": 1, "too_close_to_tell": 1}, "on_each_pair's_order": {"agree": 1, "disagree": 0}, "mean_difference": 0.296, "mean_absolute_difference_as_percent_of_the_mean_size": 147.9, "mean_absolute_difference_in_changes_between_members_as_percent_of_their_mean_size": 60.0}}}, {"quantity": "the mean surface stress, in N/m", "methods_and_checks": ["Single points, in VASP unless another code is named, on r²SCAN+rVV10 structures that the learned potential PET-MAD searched, at 0 K with static nuclei. One-shot HSE06 is HSE06's energy and levels on r²SCAN+rVV10's orbitals, without self-consistency. It hasn't been checked against measurements. A search with twice the effort, from another seed, found a lower form, by over 0.02 J/m², in 3 of 34 films with an ending or moved ions that keep their phase. The largest gain was 0.09 J/m², or 8% of their mean surface energy. The records give the forms so found, but a film with no such start may have missed as much."], "members": [{"member": "n = 1", "note": "A film that we count as having left this phase is 0.42 J/m² lower in r²SCAN+rVV10. Any faces with which it leaves its phase are passed over, so its faces needn't be those that it has at other thicknesses. The bare film that its change counts from is only metastable, 0.54 J/m² over one that has left the phase, in r²SCAN+rVV10.", "r²SCAN+rVV10": 4.87}, {"member": "n = 2", "note": "A film that we count as having left this phase is 0.06 J/m² lower in r²SCAN+rVV10. The bare film that its change counts from is only metastable, 0.54 J/m² over one that has left the phase, in r²SCAN+rVV10.", "r²SCAN+rVV10": 7.66}]}]}